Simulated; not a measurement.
{"formula": "Ba3V2O8", "space_group": "R-3m", "property": "core-level shift in X-ray photoemission", "of": {"line": "V 2p", "reference": "vanadium, in space group 229"}, "method": {"name": "r²SCAN without spin–orbit coupling, with a core electron taken out of one atom in a supercell of 52 atoms, and the valence electrons relaxed (ΔSCF). Our own script subtracts the reference crystal's result", "program": "VASP 6.6.1, with our DFT code and pydefect 0.10.1 for a charged supercell's images", "known_error": "In our tests on 16 lines of oxides with a gap, 11 shifts were 0.4 to 1.5 eV above the measured ones, by 1.1 on average, and the others, which were Ti's and those of the narrow-gap Bi₂O₂Se, were up to 0.8 below them."}, "notes": ["The hole leaves the supercell charged. The screening part includes a correction of +0.60 eV for its periodic images, with the electrons' permittivity of 3.7 that our DFT code gives in r²SCAN.", "Counted from the valence band's top, as the known error's measurements of such crystals are too, a shift tells as much of that top as of the atom's charge. Counted from the Fermi level, as most spectra are, the line would lie higher by up to that top's real distance from the conduction band. The top is r²SCAN's, whose error differs between kinds of state, so a small shift between two crystals with unlike tops may be the functional's.", "A positive shift is a higher binding energy than the reference's. The initial-state part is from the level's depth in the ground state, and the screening part is positive where the hole is screened less well than in the reference. Satellites, vibrations and surfaces are left out.", "The level's depth is from the crystal's own cell, and the screening part from two runs of the supercell with the same settings, with the hole and without. There the hole's atom is a species of its own, and the others may have softer PAW files.", "The reference was calculated at its measured structure.", "The remaining notes are on the crystal's structure and ground state.", "In our tests on thirteen oxides of pentavalent V, the gap in r²SCAN was from 13% narrower than the measured one to 30% wider, and more often wider."], "values": {"binding_energy_from_the_valence_band_top_eV": 513.92, "binding_energy_shift_eV": 1.82, "initial_state_part_eV": -0.43, "screening_part_eV": 2.26, "counted_from": "the valence band's top", "reference_counted_from": "the Fermi level"}, "structure": {"cell": {"a": 5.79, "c": 21.344}, "sites": [["Ba", "3a", 0, 0, 0], ["Ba", "6c", 0, 0, 0.2051], ["V", "6c", 0, 0, 0.4072], ["O", "6c", 0, 0, 0.3276], ["O", "18h", 0.161, 0.839, 0.5657]], "relaxed_in": "r²SCAN", "starting_structure": "a measured one from the Crystallography Open Database"}, "ground_state": {"method": "r²SCAN", "program": "our DFT code", "energy_above_hull_meV_per_atom": 0, "magnetic_order": "none"}, "run_times": {"this_property": ["Our DFT code, r²SCAN DFPT permittivity and Born charges with their ground state (13 atoms, 4×4×4 k-mesh, 4×4×4 k-mesh for the density and further k-points of its own for the field's response): 6 s on 16 vCPUs (AMD EPYC).", "pydefect, image-charge correction: 2 s on 4 vCPUs (Intel Xeon).", "Its runs, timed or not, include those on its reference."]}}